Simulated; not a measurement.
{"formula": "Nb6Mo5Pd", "space_group": "Immm", "property": "orbital make-up of the electronic states", "method": {"name": "r²SCAN, with Löwdin's projections of the states", "program": "our DFT code", "known_error": "In our tests on 61 crystals, our DFT code and VASP agreed within 0.05 eV on a centre and 1 point on a share nine times in ten, but another choice of orbitals often changes a share by 10 to 60% of itself, and typically moves a centre by 0.1 eV, or by 0.3 for an early metal's d and 0.7 for a metal's p."}, "notes": ["Our DFT code projects the states on free atoms' orbitals, made orthogonal by Löwdin's method, and our own script averages over energy, so counts and shares are approximate.", "A shell's centre is the mean energy of the middle 80% of its filled states, over all its element's atoms, and its marks are the means around their 10% and 90% points. Its count includes its share of the bonds, so a formally empty shell has one too.", "Energies are from the Fermi level, and states are counted down to −12 eV, or −17 for Nb 4d and Mo 4d. A shell may have gaps between its marks, so its centre is a mean and needn't be a level. Weight in a distant band can pull a mark far out, and the centre too.", "Densities of states are of both spins, and are converged to about 5%, except beside narrow peaks and in dips. Those at the Fermi level are averaged over about 0.1 eV, so beside a steep edge they take in its tail.", "The rest of the states lies in shells that aren't named, such as most elements' outer s, or in no orbital, as between the atoms. Most metals' empty p shells aren't projected on, so their neighbours' counts and shares take in part of that weight."], "values": {"filled_shells": {"Nb 4d": {"electrons_per_atom": 4.1, "centre_eV": -2.33, "lower_mark_eV": -4.2, "upper_mark_eV": -0.7}, "Mo 4d": {"electrons_per_atom": 5.3, "centre_eV": -2.15, "lower_mark_eV": -3.9, "upper_mark_eV": -0.7}, "Pd 4d": {"electrons_per_atom": 9.1, "centre_eV": -4.13, "lower_mark_eV": -4.8, "upper_mark_eV": -2.1}}, "states_at_the_fermi_level_per_eV_per_atom": 0.5, "mean_states_per_eV_per_atom_in_ranges_from_the_fermi_level": {"−1.5 to 0 eV": 1.05, "−0.3 to 0 eV": 0.58, "0 to 0.3 eV": 0.56, "0 to 1.5 eV": 0.63}, "shares_at_the_fermi_level_percent": {"Mo 4d": 43, "Nb 4d": 37, "Pd 4d": 5, "the rest": 16}, "states_at_the_fermi_level_per_eV_per_atom_of_its_element": {"Nb 4d": 0.38, "Mo 4d": 0.51, "Pd 4d": 0.28}}, "structure": {"cell": {"a": 4.554, "b": 6.437, "c": 13.632}, "sites": [["Nb", "4g", 0, 0.2411, 0], ["Nb", "8l", 0, 0.2539, 0.3307], ["Mo", "2b", 0, 0.5, 0.5], ["Mo", "4i", 0, 0, 0.1672], ["Mo", "4j", 0.5, 0, 0.3368], ["Pd", "2c", 0.5, 0.5, 0]], "relaxed_in": "r²SCAN", "starting_structure": "a calculated one from the Alexandria database"}, "ground_state": {"method": "r²SCAN", "program": "our DFT code", "energy_above_hull_meV_per_atom": 22, "magnetic_order": "none"}, "notes_on_the_results": {"notes": ["Within 1.5 eV of the Fermi level the density of states, per eV and atom and averaged over about 0.1 eV, is highest (1.46) at −1.00 eV. Within 1.5 eV of the Fermi level it is lowest (0.46) at +0.70 eV."]}, "run_times": {"this_property": ["Our DFT code, r²SCAN single point with density of states (12 atoms, 8×8×8 k-mesh, 15×15×15 k-mesh for the density of states): 74 s on 16 vCPUs (AMD EPYC)."]}}